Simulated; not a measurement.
{"formula": "Li2CuSn2", "space_group": "I4_1/amd", "property": "electric field gradients and quadrupole couplings", "method": {"name": "r²SCAN", "program": "dft", "known_error": "In our tests on 74 crystals, 83 quadrupole couplings of various elements lay typically 10% from the measured ones, and within 25% four times in five, though small ones can be far off."}, "notes": ["The gradients are for atoms at rest. Vzz is the tensor's principal value of largest size. A coupling is the size of eQVzz/h, for the isotope's tabulated quadrupole moment Q (Stone, IAEA, INDC(NDS)-0833, 2021).", "Spin–orbit coupling is left out, which can move the gradients at and beside Sn. In our tests it moved some heavy elements' by next to nothing, and Bi's in Bi₂Se₃ by over half."], "caution": "Some of these results are doubtful; see the notes after them.", "structure": {"origin_choice": 2, "cell": {"a": 4.422, "c": 19.245}, "sites": [["Li", "8e", 0, 0.25, 0.0487], ["Cu", "4a", 0, 0.75, 0.125], ["Sn", "8e", 0, 0.25, 0.1984]], "relaxed_in": "r²SCAN", "starting_structure": "a calculated one from the Materials Project"}, "values": {"sites": {"Li": {"Vzz_1e21_V_per_m2": 0.05, "asymmetry": 0.68, "isotope": "7Li", "quadrupole_coupling_size_MHz": 0.046, "highest_NQR_line_MHz": 0.025}, "Cu": {"Vzz_1e21_V_per_m2": -0.33, "asymmetry": 0.0, "Vzz_axis": "along c", "isotope": "63Cu", "quadrupole_coupling_size_MHz": 1.74, "highest_NQR_line_MHz": 0.872}, "Sn": {"Vzz_1e21_V_per_m2": -11.7, "asymmetry": 1.0}}}, "ground_state": {"method": "r²SCAN", "program": "dft", "energy_above_hull_meV_per_atom": 0, "magnetic_order": "none"}, "notes_on_the_results": {"notes": ["At Cu, a coarser mesh of k-points changes the gradient by 14%.", "By Löwdin's projections, Cu's d orbitals hold 9.78 electrons, and dxy + dx²−y² − (dxz + dyz)/2 − dz² is −0.01, with z along the axis of Vzz. These counts move charge from anions to cations, so they compare only between sites with like neighbours, and to about 0.03 electron. A positive imbalance makes Vzz more positive, but uneven p orbitals, which aren't counted, often outweigh it.", "At Li and Sn, a coarser mesh of k-points may change the gradient by up to a quarter, or by 0.04 × 10²¹ V/m² where it is small.", "Where the asymmetry is near 1, Vzz's sign and axis say little."]}, "run_times": {"this_property": ["r²SCAN single point with electric field gradients, 2 runs (10 atoms): 5 s (1,125 k-points) and 13 s (2,352 k-points) on 16 vCPUs (AMD EPYC).", "r²SCAN single point (10 atoms, 512 k-points): 18 s on 4 vCPUs (AMD EPYC).", "Together these used 6.0 vCPU-minutes."]}}